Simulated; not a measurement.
{"formula": "RbHgFe2Br8", "space_group": "P-1", "property": "band gap", "method": {"name": "HSE06, without phonons or spin–orbit coupling, but for the values that name the coupling", "program": "dft", "known_error": "In our tests on 44 magnetic insulators of 3d metals, HSE06 missed the measured gap, mostly an edge of absorption, by 0.7 eV on average, and was usually too wide."}, "notes": ["Whether the gap is direct is left open, since the calculated cell is nearly 2 copies of a smaller one, whose bands it folds together.", "That is with the moments along c, and is only an estimate, since a magnet's band edges may be other states in the two methods.", "The remaining notes are on the crystal's structure and ground state.", "r²SCAN+U+rVV10 can choose the wrong magnetic order, or give one to a crystal that really has none.", "With a U, an order of the d orbitals can distort a crystal far more than it really does."], "structure": {"cell": {"a": 6.568, "b": 12.751, "c": 20.094, "alpha": 77.12, "beta": 88.39, "gamma": 77.77}, "sites": [["Rb", "2i", 0.079, 0.8435, 0.2511], ["Rb", "2i", 0.4025, 0.6271, 0.7499], ["Hg", "1a", 0, 0, 0], ["Hg", "1e", 0.5, 0.5, 0], ["Hg", "2i", 0.2717, 0.8061, 0.4927], ["Fe", "2i", 0.0119, 0.3607, 0.8923], ["Fe", "2i", 0.2126, 0.3893, 0.6084], ["Fe", "2i", 0.2569, 0.1306, 0.3838], ["Fe", "2i", 0.4462, 0.1533, 0.1151], ["Br", "2i", 0.1188, 0.6498, 0.4016], ["Br", "2i", 0.1199, 0.1507, 0.9069], ["Br", "2i", 0.1237, 0.2493, 0.2789], ["Br", "2i", 0.1417, 0.634, 0.9932], ["Br", "2i", 0.1433, 0.129, 0.5018], ["Br", "2i", 0.1526, 0.0714, 0.1228], ["Br", "2i", 0.1638, 0.5763, 0.6078], ["Br", "2i", 0.1648, 0.5841, 0.216], ["Br", "2i", 0.325, 0.9351, 0.3717], ["Br", "2i", 0.3302, 0.3443, 0.1099], ["Br", "2i", 0.3431, 0.417, 0.8882], ["Br", "2i", 0.3463, 0.9228, 0.7862], ["Br", "2i", 0.3701, 0.8457, 0.6108], ["Br", "2i", 0.3749, 0.2821, 0.711], ["Br", "2i", 0.3946, 0.3664, 0.5055], ["Br", "2i", 0.4091, 0.8626, 0.9915]], "relaxed_in": "r²SCAN+U+rVV10 (U = 2.5 eV on Fe)", "starting_structure": "a calculated one from the Alexandria database"}, "values": {"band_gap_eV": 1.91, "gap_type": null, "least_direct_gap_eV": null, "band_gap_with_spin_orbit_eV": 1.91, "sizes_of_the_largest_moments_within_atomic_spheres_μB": {"Fe": 3.92, "Br": 0.14}}, "ground_state": {"method": "r²SCAN+U+rVV10", "program": "dft", "energy_above_hull_meV_per_atom": 70, "band_gap_eV": 1.4, "band_gap_with_spin_orbit_eV": 1.4, "magnetic_order": "antiferromagnetic"}, "notes_on_the_results": {"notes": ["Spin–orbit coupling doesn't change the gap in r²SCAN+U+rVV10 on this structure, and so is taken not to change HSE06's.", "The remaining notes are on the crystal's structure and ground state.", "The crystal's relaxation began in space group C2/m with 12 atoms in the primitive cell, and didn't keep that symmetry."]}, "run_times": {"this_property": ["HSE06 single point with band energies (48 atoms, 4 k-points, bands at 3 k-points, spin-polarised): 5.0 min on 32 vCPUs (Intel Xeon)."]}}